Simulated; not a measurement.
{"formula": "Ni5PdGa2", "space_group": "Pbam", "property": "orbital make-up of the electronic states", "method": {"name": "r²SCAN, with Löwdin's projections of the states", "program": "our DFT code", "known_error": "In our tests on 61 crystals, our DFT code and VASP agreed within 0.05 eV on a centre and 1 point on a share nine times in ten, but another choice of orbitals often changes a share by 10 to 60% of itself, and typically moves a centre by 0.1 eV, or by 0.3 for an early metal's d and 0.7 for a metal's p."}, "notes": ["Our DFT code projects the states on free atoms' orbitals, made orthogonal by Löwdin's method, and our own script averages over energy, so counts and shares are approximate.", "A shell's centre is the mean energy of the middle 80% of its filled states, over all its element's atoms, and its marks are the means around their 10% and 90% points. Its count includes its share of the bonds, so a formally empty shell has one too.", "Energies are from the Fermi level, and states are counted down to −12 eV, or −17 for Ga 4s and Ga 4p. A shell may have gaps between its marks, so its centre is a mean and needn't be a level. Weight in a distant band can pull a mark far out, and the centre too.", "Densities of states are of both spins, and are converged to about 5%, except beside narrow peaks and in dips. Those at the Fermi level are averaged over about 0.1 eV, so beside a steep edge they take in its tail.", "The rest of the states lies in shells that aren't named, such as most elements' outer s, or in no orbital, as between the atoms. Most metals' empty p shells aren't projected on, so their neighbours' counts and shares take in part of that weight.", "The remaining notes are on the crystal's structure and ground state.", "r²SCAN can give a metal moments that are too large, or that the real one lacks, and can choose the wrong order."], "structure": {"cell": {"a": 5.125, "b": 10.227, "c": 3.58}, "sites": [["Ni", "2a", 0, 0, 0], ["Ni", "4g", 0.0066, 0.2456, 0], ["Ni", "4h", 0.2392, 0.8698, 0.5], ["Pd", "2c", 0, 0.5, 0], ["Ga", "4h", 0.2464, 0.1281, 0.5]], "relaxed_in": "r²SCAN", "starting_structure": "a calculated one from the Alexandria database"}, "values": {"filled_shells": {"Ni 3d": {"electrons_per_atom": 8.8, "centre_eV": -1.86, "lower_mark_eV": -3.7, "upper_mark_eV": -0.7}, "Pd 4d": {"electrons_per_atom": 9.3, "centre_eV": -3.74, "lower_mark_eV": -5.4, "upper_mark_eV": -1.3}, "Ga 4s": {"electrons_per_atom": 1.3, "centre_eV": -7.28, "lower_mark_eV": -9.6, "upper_mark_eV": -1.6}, "Ga 4p": {"electrons_per_atom": 2.4, "centre_eV": -4.27, "lower_mark_eV": -7.2, "upper_mark_eV": -1.7}}, "states_at_the_fermi_level_per_eV_per_atom": 0.55, "mean_states_per_eV_per_atom_in_ranges_from_the_fermi_level": {"−1.5 to 0 eV": 1.85, "−0.3 to 0 eV": 0.56, "0 to 0.3 eV": 0.67, "0 to 1.5 eV": 0.42}, "shares_at_the_fermi_level_percent": {"Ni 3d": 73, "Ga 4p": 7, "Ga 4s": 6, "Pd 4d": 5, "the rest": 9}, "states_at_the_fermi_level_per_eV_per_atom_of_its_element": {"Ni 3d": 0.64, "Pd 4d": 0.24, "Ga 4s": 0.13, "Ga 4p": 0.15}}, "ground_state": {"method": "r²SCAN", "program": "our DFT code", "energy_above_hull_meV_per_atom": 47, "magnetic_order": "ferromagnetic"}, "notes_on_the_results": {"notes": ["Within 1.5 eV of the Fermi level the density of states, per eV and atom and averaged over about 0.1 eV, is highest (2.73) at −1.10 eV. It stays above half of that from −2.78 to −0.53 eV, which reaches beyond those 1.5 eV. Within 1.5 eV of the Fermi level it is lowest (0.27) at +0.65 eV."]}, "run_times": {"this_property": ["Our DFT code, r²SCAN single point with density of states (16 atoms, 280 k-points, 1,638-point k-mesh for the density of states, spin-polarised): 1.8 min on 16 vCPUs (AMD EPYC)."]}}